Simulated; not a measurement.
{"formula": "FrLi3Te2", "space_group": "C2/m", "property": "spin–orbit splittings at the band edges", "method": {"name": "r²SCAN with spin–orbit coupling", "program": "dft", "known_error": "In our tests on 11 semiconductors with no atom heavier than tellurium, r²SCAN's split-off energies were typically 5% under the measured ones (in Carrier and Wei, arXiv:cond-mat/0403409), while its gaps are usually too narrow, and its spin splittings have had only one test against measurement (Sakano et al., arXiv:1205.3005)."}, "notes": ["The bands, and so the gap, were made self-consistent with spin–orbit coupling, with no atom moved.", "The crystal has an inversion, which with time reversal keeps every level twofold, so no band's spins are split.", "The remaining notes are on the crystal's structure and ground state.", "Nearly all the compounds of Fr from which the hull is built are copies of like elements' compounds, so a missing competing phase is likelier than usual.", "The gap in r²SCAN+rVV10 is typically 20 to 30% too narrow, by our tests.", "With spin–orbit coupling a gap in r²SCAN+rVV10 is usually too narrow, so it needn't be nearer the real one than the gap without."], "structure": {"cell": {"a": 18.112, "b": 4.704, "c": 9.268, "beta": 112.41}, "sites": [["Fr", "4i", 0.1328, 0, 0.042], ["Li", "4i", 0.0657, 0, 0.3994], ["Li", "4i", 0.3097, 0, 0.5355], ["Li", "4i", 0.407, 0, 0.3775], ["Te", "4i", 0.1954, 0, 0.6652], ["Te", "4i", 0.4736, 0, 0.7329]], "relaxed_in": "r²SCAN+rVV10", "starting_structure": "a guess, made by putting other elements into another crystal's structure, with its cell estimated from like compounds, by learned potentials and a fit to DFT's volumes"}, "values": {"r²SCAN_gap_without_the_coupling_eV": 2.96, "r²SCAN_gap_with_the_coupling_eV": 2.75, "valence_top_at": "Γ", "conduction_bottom_at": "Γ", "valence_spin_splitting_meV": 0, "valence_spin_splitting_coefficient_α_eV_Å": 0, "conduction_spin_splitting_meV": 0, "conduction_spin_splitting_coefficient_α_eV_Å": 0}, "ground_state": {"method": "r²SCAN+rVV10", "program": "dft", "energy_above_hull_meV_per_atom": 18, "magnetic_order": "none"}, "notes_on_the_results": {"notes": ["Without the coupling, neither edge is a threefold level that lies clear of the other bands, so no split-off energy is given."]}, "run_times": {"this_property": ["r²SCAN single point, 2 runs (12 atoms): 19 s (24 k-points) and 44 s (108 k-points) on 4 vCPUs (Intel Xeon).", "r²SCAN single point with band energies (12 atoms, 24 k-points, bands at 64 k-points): 15 s on 16 vCPUs (Intel Xeon).", "r²SCAN single point with band energies (12 atoms, 24 k-points, bands at 20 k-points): 23 s on 4 vCPUs (Intel Xeon).", "r²SCAN+SOC single point with band energies (12 atoms, 24 k-points, with a search for the band edges over many further k-points): 11 min on 16 vCPUs (Intel Xeon).", "Together these used 3.0 vCPU-hours."]}}